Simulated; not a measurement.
{"formula": "Mg4SnSe6", "space_group": "Cc", "property": "point defect", "of": {"defect": "Pm on Mg's site", "site": ["Mg", "4a", 0.1253, 0.1031, 0.7897]}, "method": {"name": "r²SCAN+rVV10 supercell at one k-point, searched from several starting structures in PBEsol, corrected for its size, and set against HSE06's band edges, with the 4f electrons of Pm held in the core, as many as Pm³⁺ has", "program": "VASP 6.6.1, with our DFT code for the band edges and the permittivity, and pydefect 0.10.1 for the correction", "known_error": "This sort of defect wasn't checked systematically, but donors' levels deeper than 0.1 eV were 0.4 eV from measured ones on average, and anion vacancies' 0.6 eV; any level at which the 4f shell of Pm gains or loses an electron is missing, and so is any charge that needs one; formation energies were 0.5 eV off for Schottky and Frenkel pairs, nearly all in halides, and a like calculation of neutral oxygen vacancies was 0.8 eV off."}, "notes": ["Charges from +1 to −1 were calculated, in a supercell of 66 atoms whose images lie 12.8 Å apart. There, at one mean-value k-point, away from Γ, VASP relaxed 13 defect structures with PBEsol, and then, with r²SCAN+rVV10, the best at each charge that the defect held. A relaxation stops, often at its first step in the second functional, once it is predicted to gain under 4 meV more in the first or 8 meV in the second, and that gain is counted. One that runs out of steps may have up to 50 meV left. The size correction (after Kumagai and Oba) uses a static permittivity of 9.3 to 11.1 by axis. Of three sites it is on the one that is lowest at a charge of +1, by 0.25 and 0.25 eV in PBEsol. Its other charges were started only there, and on another site its levels may differ. Of the four sites that Mg has, only three were calculated.", "The 4f electrons of Pm are held in the core, so any band edge, level or trapping that they would bring is left out.", "The remaining notes are on the crystal's structure and ground state.", "The gap in r²SCAN+rVV10 is typically 20 to 30% too narrow, by our tests."], "caution": "Some of these results are doubtful; see the notes after them.", "structure": {"cell": {"a": 12.886, "b": 7.339, "c": 13.01, "beta": 108.16}, "sites": [["Mg", "4a", 0, 0.1007, 0], ["Mg", "4a", 0.1253, 0.1031, 0.7897], ["Mg", "4a", 0.152, 0.3814, 0.4848], ["Mg", "4a", 0.3499, 0.1494, 0.1223], ["Sn", "4a", 0.4153, 0.2772, 0.7435], ["Se", "4a", 0.0331, 0.2228, 0.5891], ["Se", "4a", 0.1172, 0.2661, 0.2883], ["Se", "4a", 0.1707, 0.266, 0.9825], ["Se", "4a", 0.3288, 0.0164, 0.8035], ["Se", "4a", 0.345, 0.2156, 0.5418], ["Se", "4a", 0.3928, 0.4018, 0.2919]], "relaxed_in": "r²SCAN+rVV10", "starting_structure": "a calculated one from the Alexandria database"}, "values": {"host_band_gap_eV": 2.68, "stable_charges": null, "transition_levels": [{"charges": "+1/0", "above_valence_band_eV": null, "below_conduction_band_eV": null}, {"charges": "0/-1", "above_valence_band_eV": null, "below_conduction_band_eV": null}], "formation_energy_with_fermi_level_at_valence_band_top_eV": {"+1": -0.7, "0": null, "-1": 3.61}, "formation_energy_with_fermi_level_in_mid_gap_eV": null, "growth_for_these_energies": {"favours_the_defect": "most", "chemical_potentials_from_elements_at_0_K_eV": {"Pm": -5.01, "Mg": -2.57}, "in_equilibrium_with": ["the phases into which the crystal would decompose, in its place", "solid MgSe from the Materials Project", "solid SnSe₂ from the Materials Project", "solid Pm₂Se₃ from the Materials Project", "solid SnSe from the Materials Project"]}, "unpaired_electrons_outside_4f_shells": {"+1": 0, "0": 1, "-1": 0}}, "ground_state": {"method": "r²SCAN+rVV10", "program": "our DFT code", "energy_above_hull_meV_per_atom": 100, "magnetic_order": "none"}, "notes_on_the_results": {"notes": ["Aligned by the mean electrostatic potential, HSE06's valence-band top lies 0.32 eV below r²SCAN+rVV10's, and its conduction-band bottom 0.15 eV above r²SCAN+rVV10's, whose gap is 2.22 eV with the supercell's settings. These values leave out spin–orbit coupling, which narrows the ground state's gap by 0.07 eV. Unless it is said below, a deep level stays put while those edges move, so its depth changes by that edge's shift.", "At a charge of +1, it has 5 Se at 2.87 to 3.02 Å, where Mg had 5 Se at 2.65 to 3.00 Å. At a charge of −1, it has 5 Se at 2.75 to 2.95 Å, where Mg had 5 Se at 2.65 to 3.00 Å, and one Mg atom has moved 0.9 Å towards the defect's site. At a charge of 0 the defect has the localised electron. 27% of its orbital is on one Sn, with 37% in all on two Se and 8% on one Pm nearby. The Sn's 4 bonds to Se, of 2.46 to 2.53 Å, lengthen by between 0.09 and 0.15 Å. The Sn moves 0.31 Å relative to those neighbours.", "These energies put the crystal 100 meV per atom above its competing phases of other formulas, so it is taken as level with them, which narrows the chemical potentials' range or fixes them.", "The following capture's numbers are only for information, and aren't settled, since the energy of one of its two charges isn't. At a charge of 0 the defect can capture a hole from the valence-band top, which frees 2.13 eV. The atoms then move, by 7.4 amu^½ Å in mass-weighted distance, and give 0.80 eV to phonons, so the emission peaks at 1.33 eV. Of that relaxation, 0.13 eV is the correction for the cell's size, mostly for the ions' polarisation beyond it. The motion and its forces are only those within the cell. By the forces that set off that motion, the phonons' mean energy is 18 meV, and so the Huang–Rhys factor is 44. That makes the band 0.28 eV wide at half its height in the cold, and 0.49 eV at 300 K. The two states' parabolas cross 0.56 eV up, which is the classical barrier to capture without light. Any error in HSE06's gap passes into these energies.", "At a charge of 0 the electron is loosely trapped. In our tests such ones came out up to 1.1 eV deeper than in HSE06, so that charge's energy and levels aren't settled. That charge may be the lowest in mid-gap, so the energy there isn't settled.", "These numbers aren't settled, and are only for information. The charges that came out stable are +1, 0 and −1. With the Fermi level at the valence-band top, the formation energy came out at 1.43 eV at a charge of 0. A localised carrier's energy is from an orbital of the distorted cell without it, and moves with its band edge from r²SCAN to HSE06. Counted from the valence-band top, the runs put the level (+1/0) at 2.13 eV and the level (0/−1) at 2.18 eV. In mid-gap the formation energy came out at 0.64 eV.", "With the Fermi level less than 0.70 eV above the valence-band top its energy is below zero, so it would form until it had pushed the Fermi level back. No growth is in equilibrium with so unstable a crystal. Its own atoms' chemical potentials are on average 0.10 eV higher than those that are used, and one element's may be many times that, which would shift the formation energies, but not the levels.", "Only the nearest neighbours are listed, so longer bonds may be left out. HSE06 often makes so wide a gap too narrow, by a few tenths of an eV or, in the widest, by over 2 eV, so levels may lie further from one edge or both than is given, and one just inside the true gap may be missed. The edges' error also passes into the formation energies of charged states, and of those with a shallow or localised carrier."]}, "run_times": {"this_property": ["Our DFT code, r²SCAN single point (22 atoms, 18 k-points): 14 s on 4 vCPUs (AMD EPYC).", "Our DFT code, r²SCAN single point (22 atoms, 64 k-points): 22 s on 16 vCPUs (Intel Xeon).", "Our DFT code, r²SCAN single point with band energies, 4 runs (22 atoms): from 17 s (32 k-points, bands at 4 k-points) to 44 s (18 k-points, bands at 61 k-points) on 16 vCPUs (Intel Xeon), summing to 1.9 min.", "Our DFT code, HSE06 single point with band energies (22 atoms, 18 k-points, bands at 1 k-point): 2.5 min on 32 vCPUs (Intel Xeon).", "Our DFT code, r²SCAN DFPT Γ-point phonons, permittivity and Born charges with their ground state (22 atoms, 30 k-points, further k-points of its own for the field's response): 5.4 min on 16 vCPUs (Intel Xeon).", "pydefect, finite-size charge corrections, 15 runs: 2 to 5 s each on 4 vCPUs (Intel Xeon), summing to 41 s.", "Its runs, timed or not, include those on the perfect crystal, and any on an element, but not those behind its hull of competing phases."]}}